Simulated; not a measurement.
{"material": "amorphous Ta₀.₈Mg₀.₂O₂.₂ on Si", "family": "amorphous insulators on silicon, germanium and other cubic channels", "design": {"channel": "Si", "host": "Ta", "guest": "Mg", "share": 0.2, "nitrogen": 0}, "what": "one cell of amorphous Ta₀.₈Mg₀.₂O₂.₂", "formula": "Mg6Ta24O66", "method": "Quenched from the melt with the learned potential PET-MAD, which also gave the vibrations, and relaxed with its cell in r²SCAN (our DFT code). The gap with vibrations is from one snapshot, so its difference from the gap at rest is noisy. A gap is at Γ. It passes over one filled level for every 20 anions, and up to as many empty ones that are spread over fewer than ten atoms. The optical permittivity is from r²SCAN in VASP.", "check_against_measurements": {"summary": "This method failed its check, against internal photoemission from one group on 12 channels and photoemission from seven groups on silicon. Between channels, a change in the insulator's conduction edge over the channel's valence edge was 0.68 eV off (root mean square), where 0.5 was allowed and predicting no change gives 0.70. A change of insulator was 0.69 eV off for electrons, against 0.64, and 0.87 for holes, against 0.92. Without silica, both were about twice as far off as predicting no change. Against internal photoemission, the conduction edges of insulators other than silica lay 0.5 eV too low on silicon, on average, and 0.5 eV too high on germanium. Barriers for holes were 0.7 eV too high on average, and Al₂O₃'s and HfO₂'s on silicon 0.9 to 2.3 eV too high. Nine of the alloy channels weren't compared, SiGe among them. The channel's gap, which the barrier for electrons subtracts, is unchecked, as are the density, the permittivity and the bonds.", "properties": {}}, "caveats": ["By our own rule, a cell is partly crystallised if its cations' strongest Bragg peak is over half a perfect crystal's. Glassy ones have 0.15 to 0.4 of it, and some lie between.", "The hybrid's gaps of these glasses can miss those of real films by about 2 eV either way. Silica's is 9.9 eV against a measured 8.9 (Afanas'ev and Stesmans, 2000)."], "quench_ps": 14.4, "partly_crystallised": false, "density_g_cm3": 6.882, "optical_permittivity_zz": 3.911, "gap_ev": {"r2scan": 4.046, "hse06": 5.116, "dielectric_dependent_pbe0": 5.937, "dielectric_dependent_pbe0_with_vibrations": 5.827}, "cations": {"Mg": {"anions_around": 5.333, "median_bond_angstrom": 2.058}, "Ta": {"anions_around": 5.833, "median_bond_angstrom": 1.959}}, "largest_force_left_ev_angstrom": 0.05, "structure_from_learned_potential": {"lattice_angstrom": [[11.051, 0.0, 0.0], [0.0, 11.051, 0.0], [0.0, 0.0, 11.051]], "sites_fractional": [["Mg", 0.9972, 0.4072, 0.465], ["O", 0.2089, 0.5977, 0.4076], ["O", 0.086, 0.9927, 0.276], ["O", 0.3516, 0.1899, 0.9677], ["Ta", 0.1412, 0.9404, 0.8559], ["Ta", 0.5524, 0.6391, 0.9047], ["Ta", 0.4947, 0.3828, 0.4152], ["Ta", 0.9915, 0.9279, 0.4141], ["O", 0.5728, 0.7324, 0.2712], ["O", 0.5108, 0.5621, 0.7253], ["O", 0.8775, 0.2949, 0.3816], ["Ta", 0.8932, 0.3266, 0.2074], ["O", 0.5875, 0.2483, 0.9685], ["O", 0.9172, 0.7877, 0.3199], ["O", 0.9703, 0.2159, 0.1051], ["Ta", 0.6284, 0.1517, 0.0919], ["Ta", 0.3107, 0.0097, 0.6001], ["O", 0.3104, 0.3299, 0.7459], ["Mg", 0.436, 0.5063, 0.1057], ["O", 0.9437, 0.8164, 0.5415], ["O", 0.0467, 0.4113, 0.2746], ["O", 0.2914, 0.0917, 0.4547], ["O", 0.628, 0.4234, 0.5216], ["O", 0.5845, 0.9922, 0.3117], ["O", 0.1691, 0.3719, 0.4926], ["Mg", 0.2511, 0.6922, 0.0448], ["O", 0.557, 0.2828, 0.7257], ["O", 0.3023, 0.8652, 0.1092], ["Ta", 0.876, 0.1579, 0.4922], ["Ta", 0.0599, 0.6161, 0.8583], ["Mg", 0.8092, 0.5583, 0.9865], ["O", 0.6551, 0.7641, 0.9331], ["O", 0.0043, 0.054, 0.5365], ["O", 0.0917, 0.4419, 0.7194], ["Ta", 0.6687, 0.4831, 0.6822], ["Ta", 0.3404, 0.0266, 0.0342], ["O", 0.9756, 0.579, 0.4978], ["Ta", 0.941, 0.0803, 0.9906], ["O", 0.9344, 0.4811, 0.8744], ["O", 0.7863, 0.3646, 0.7189], ["Ta", 0.9516, 0.775, 0.1434], ["O", 0.1516, 0.8428, 0.4273], ["O", 0.3231, 0.9517, 0.8835], ["O", 0.5005, 0.1819, 0.2085], ["O", 0.6144, 0.5574, 0.0653], ["O", 0.9366, 0.9305, 0.0906], ["Ta", 0.6737, 0.6031, 0.2217], ["O", 0.5082, 0.2128, 0.4474], ["O", 0.1422, 0.0457, 0.9948], ["O", 0.5518, 0.4751, 0.2774], ["O", 0.9717, 0.977, 0.854], ["O", 0.344, 0.3639, 0.3202], ["Ta", 0.8445, 0.6841, 0.4849], ["O", 0.2715, 0.5435, 0.1651], ["Ta", 0.2241, 0.893, 0.2673], ["Ta", 0.4374, 0.2942, 0.8615], ["O", 0.4999, 0.9915, 0.5316], ["O", 0.69, 0.5289, 0.8527], ["O", 0.516, 0.0108, 0.0324], ["O", 0.7416, 0.2393, 0.1879], ["O", 0.4961, 0.7154, 0.5103], ["O", 0.86, 0.0421, 0.3663], ["O", 0.6187, 0.0274, 0.7677], ["O", 0.1412, 0.7853, 0.9161], ["O", 0.7727, 0.0797, 0.0089], ["Ta", 0.5721, 0.1218, 0.6462], ["O", 0.7691, 0.5837, 0.3641], ["Ta", 0.2452, 0.4322, 0.6283], ["Mg", 0.566, 0.9083, 0.8855], ["Ta", 0.4116, 0.6995, 0.653], ["O", 0.9608, 0.2141, 0.8651], ["Ta", 0.5618, 0.8426, 0.4026], ["O", 0.4218, 0.6641, 0.0069], ["O", 0.9593, 0.6718, 0.0014], ["O", 0.1211, 0.761, 0.1863], ["Ta", 0.9497, 0.3454, 0.7634], ["O", 0.3154, 0.8378, 0.6161], ["O", 0.0586, 0.6943, 0.7137], ["Ta", 0.4381, 0.082, 0.3398], ["O", 0.3811, 0.8954, 0.3535], ["O", 0.7895, 0.7041, 0.1455], ["O", 0.2668, 0.6044, 0.651], ["O", 0.171, 0.0081, 0.6974], ["O", 0.9597, 0.2813, 0.5974], ["O", 0.7124, 0.818, 0.4647], ["Mg", 0.1205, 0.6968, 0.5427], ["O", 0.3985, 0.1135, 0.6995], ["O", 0.7293, 0.1404, 0.5715], ["Ta", 0.2107, 0.4721, 0.3038], ["O", 0.7564, 0.6139, 0.6203], ["O", 0.3066, 0.0597, 0.2152], ["O", 0.4771, 0.7759, 0.7898], ["O", 0.3963, 0.4465, 0.5352], ["O", 0.8268, 0.4644, 0.1428], ["O", 0.4443, 0.4366, 0.9379], ["O", 0.2003, 0.5624, 0.9181]]}, "structure_after_r2scan": {"lattice_angstrom": [[11.355, -0.359, -0.113], [-0.359, 10.799, -0.06], [-0.113, -0.06, 10.923]], "sites_fractional": [["Mg", 0.9937, 0.4221, 0.4596], ["O", 0.2036, 0.6085, 0.4177], ["O", 0.0934, 0.9983, 0.2826], ["O", 0.3563, 0.1779, 0.9517], ["Ta", 0.1296, 0.9056, 0.8352], ["Ta", 0.5517, 0.6358, 0.9081], ["Ta", 0.4803, 0.4001, 0.4243], ["Ta", 0.9998, 0.9437, 0.4231], ["O", 0.5753, 0.7503, 0.2583], ["O", 0.5162, 0.5508, 0.7312], ["O", 0.8729, 0.3016, 0.3762], ["Ta", 0.8972, 0.3081, 0.1971], ["O", 0.5889, 0.2464, 0.9608], ["O", 0.923, 0.7925, 0.3297], ["O", 0.9735, 0.1948, 0.0972], ["Ta", 0.6173, 0.1414, 0.084], ["Ta", 0.303, 0.9872, 0.5821], ["O", 0.312, 0.3235, 0.7395], ["Mg", 0.4356, 0.5037, 0.1147], ["O", 0.9428, 0.833, 0.5531], ["O", 0.05, 0.4118, 0.2742], ["O", 0.3004, 0.083, 0.4384], ["O", 0.6152, 0.4397, 0.5274], ["O", 0.5831, 0.0013, 0.2928], ["O", 0.1607, 0.3765, 0.4965], ["Mg", 0.2611, 0.6856, 0.0562], ["O", 0.5551, 0.2892, 0.7198], ["O", 0.2993, 0.8591, 0.1153], ["Ta", 0.8677, 0.1642, 0.4862], ["Ta", 0.0657, 0.6186, 0.8738], ["Mg", 0.8084, 0.5559, 0.994], ["O", 0.6536, 0.7687, 0.939], ["O", 0.0012, 0.0776, 0.5401], ["O", 0.0916, 0.4505, 0.73], ["Ta", 0.6714, 0.4816, 0.6911], ["Ta", 0.3214, 0.0091, 0.0136], ["O", 0.9757, 0.5941, 0.5104], ["Ta", 0.9227, 0.0677, 0.9768], ["O", 0.9269, 0.4937, 0.8644], ["O", 0.7802, 0.3601, 0.7208], ["Ta", 0.9605, 0.7746, 0.1527], ["O", 0.1595, 0.8699, 0.4532], ["O", 0.3118, 0.9181, 0.8683], ["O", 0.5066, 0.1972, 0.1994], ["O", 0.6141, 0.5516, 0.0758], ["O", 0.9393, 0.9268, 0.0885], ["Ta", 0.6674, 0.6193, 0.229], ["O", 0.5012, 0.2266, 0.4452], ["O", 0.1556, 0.0282, 0.9779], ["O", 0.537, 0.4899, 0.2866], ["O", 0.9726, 0.9595, 0.8478], ["O", 0.3312, 0.3647, 0.3356], ["Ta", 0.8465, 0.6928, 0.492], ["O", 0.2804, 0.5465, 0.1787], ["Ta", 0.2294, 0.9025, 0.2739], ["Ta", 0.4413, 0.2915, 0.8574], ["O", 0.5111, 0.9944, 0.5127], ["O", 0.6883, 0.53, 0.8626], ["O", 0.5078, 0.0047, 0.0209], ["O", 0.7497, 0.2146, 0.18], ["O", 0.5041, 0.7166, 0.5002], ["O", 0.867, 0.0422, 0.3619], ["O", 0.6156, 0.0301, 0.7594], ["O", 0.1351, 0.7768, 0.9548], ["O", 0.7623, 0.063, 0.9906], ["Ta", 0.5691, 0.1245, 0.6387], ["O", 0.7658, 0.5863, 0.3676], ["Ta", 0.2369, 0.4323, 0.6388], ["Mg", 0.5686, 0.9076, 0.8803], ["Ta", 0.42, 0.6754, 0.6408], ["O", 0.9472, 0.2086, 0.8549], ["Ta", 0.57, 0.8553, 0.4037], ["O", 0.425, 0.6603, 0.0089], ["O", 0.9623, 0.6584, 0.0154], ["O", 0.1211, 0.7611, 0.2094], ["Ta", 0.9414, 0.3486, 0.7616], ["O", 0.333, 0.8207, 0.6077], ["O", 0.086, 0.7419, 0.7392], ["Ta", 0.4444, 0.0879, 0.329], ["O", 0.3845, 0.8902, 0.3491], ["O", 0.7987, 0.6962, 0.1489], ["O", 0.2609, 0.6068, 0.6741], ["O", 0.173, 0.9908, 0.6833], ["O", 0.9509, 0.2995, 0.5932], ["O", 0.717, 0.8263, 0.4614], ["Mg", 0.1313, 0.7091, 0.5553], ["O", 0.3996, 0.098, 0.681], ["O", 0.7216, 0.1442, 0.5587], ["Ta", 0.2078, 0.4764, 0.3143], ["O", 0.7628, 0.6194, 0.6296], ["O", 0.3144, 0.0621, 0.2047], ["O", 0.4846, 0.7621, 0.781], ["O", 0.3884, 0.4844, 0.544], ["O", 0.8464, 0.4403, 0.1216], ["O", 0.4437, 0.4336, 0.9437], ["O", 0.186, 0.5483, 0.9427]]}, "run_times": ["r²SCAN and HSE06 on the channel's crystal in our DFT code (8 atoms): 26 s on 16 vCPUs (Intel Xeon).", "melt, quench and vibrations of the glass with PET-MAD, 6 runs (96 atoms): 1,979 to 2,067 s each on 4 vCPUs (AMD EPYC).", "r²SCAN relaxation of the glass in our DFT code, 6 runs (96 atoms): 147 to 316 s each on 16 vCPUs (AMD EPYC).", "levels of the glass in our DFT code, once with HSE06 and twice with dielectric-dependent PBE0, 6 runs (96 atoms): 260 to 437 s each on 16 vCPUs (AMD EPYC, Intel Xeon).", "melt and quench of the insulator on the channel with PET-MAD, 10 runs (216 atoms): 671 to 1,313 s each on 16 vCPUs (AMD EPYC).", "r²SCAN relaxation of the stack in our DFT code, 10 runs (216 atoms): 101 to 351 s each on 16 vCPUs (AMD EPYC, Intel Xeon)."]}